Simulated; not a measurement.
{"formula": "In3VO6", "space_group": "R-3", "property": "band gap and magnetic moments under pressure", "method": {"name": "r²SCAN+U (U = 1 eV on V), from cells of slightly less and more volume with the shape and atoms relaxed, at 0 K", "program": "dft", "known_error": "In our tests of r²SCAN on nine mostly stiff crystals without moments, the gap's dE/d ln V was on average 1.0 eV from the measured one and its dE/dP 7 meV per GPa, though a soft crystal's error per GPa can be many times that, and those tests say nothing of a magnet's slopes."}, "notes": ["The remaining notes are on the crystal's structure and ground state.", "In our tests on oxides, the gap in r²SCAN with a U missed measured ones by 0.5 eV on average, and was about as often too wide as too narrow.", "r²SCAN+U can choose the wrong magnetic order, or give one to a crystal that really has none."], "caution": "Some of these results are doubtful; see the notes after them.", "structure": {"cell": {"a": 9.013, "c": 10.575}, "sites": [["In", "18f", 0.0421, 0.2676, 0.2061], ["V", "3a", 0, 0, 0], ["V", "3b", 0, 0, 0.5], ["O", "18f", 0.0246, 0.2061, 0.4023], ["O", "18f", 0.0261, 0.186, 0.8807]], "relaxed_in": "r²SCAN+U (U = 1 eV on V)", "starting_structure": "a calculated one from the Alexandria database"}, "values": {"gap_slope_with_pressure_meV_per_GPa": 11.2, "gap_slope_with_log_volume_eV": -1.97, "least_direct_gap_slope_with_log_volume_eV": -2.27, "log_moment_slope_with_log_volume": 0.12, "hydrostatic_bulk_modulus_GPa": 176}, "ground_state": {"method": "r²SCAN+U", "program": "dft", "energy_above_hull_meV_per_atom": 31, "band_gap_eV": 0.44, "magnetic_order": "ferromagnetic", "kind_of_order_is_decided_in_this_method": false}, "notes_on_the_results": {"notes": ["With 2% less and more volume (steps of 0.02 in ln V), and the shape and atoms relaxed, in the same magnetic order, the pressure changes by +3.67 and −3.35 GPa, which is a bulk modulus of 176 GPa. Each 1% of volume changes a by 0.29% and c by 0.43%.", "The r²SCAN+U gap changes by +40 meV when squeezed and by −39 meV when stretched, so dE/d ln V is −1.97 eV and dE/dP is 11.2 meV per GPa.", "The least direct gap changes by +47 meV when squeezed and by −44 meV when stretched, so its dE/d ln V is −2.27 eV and its dE/dP is 12.9 meV per GPa.", "The integral of the spin density's size, which is 0.21 μB per atom, changes by −0.24% when squeezed and by +0.25% when stretched, so d ln m/d ln V is 0.12. The net moment doesn't change.", "Its elastic constants didn't settle whether the structure is mechanically stable, and these results are for it with its symmetry kept.", "The remaining notes are on the crystal's structure and ground state.", "The magnetic order is undecided, since the lowest states are too close to rank with confidence.", "The gap depends on the order: in r²SCAN+U and on the same k-points, another state, with a net moment of 1.0 μB per formula unit, has a gap that is 0.13 eV wider."]}, "run_times": {"this_property": ["r²SCAN+U relaxation in a fixed cell, 5 runs (20 atoms, 160 k-points, spin-polarised): from 25 s (2 steps) to 39 s (4 steps) on 16 vCPUs (AMD EPYC), summing to 2.7 min.", "r²SCAN+U single point with band energies, 3 runs (20 atoms, 160 k-points, bands at 40 k-points, spin-polarised): 18 to 25 s each on 16 vCPUs (AMD EPYC), summing to 64 s.", "Together these used 60 vCPU-minutes."]}}